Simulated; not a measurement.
{"formula": "LaP", "space_group": "Fm-3m", "property": "the gap in a hybrid made for molecules, with unscreened exchange at long range", "method": {"name": "a long-range corrected hybrid, starting from the crystal as relaxed in r²SCAN", "program": "dft", "settings": {"hybrid": "LC-wPBE"}, "run_in": "LC-ωPBE", "as_run": ["The DFT code calculated the crystal as relaxed in r²SCAN, with no atom moved, in LC-ωPBE, which has no exact exchange at short range and 100% at long range, on PBE."], "in_general": "CAM-B3LYP (Yanai et al., 2004) and LC-ωPBE (Vydrov and Scuseria, 2006) lack a crystal's screening. Spin–orbit coupling and zero-point motion are left out. Allowing for those, in our tests CAM-B3LYP's gaps were 1 to 3 eV too wide in semiconductors and main-group oxides, and LC-ωPBE's 4 to 5, reaching 5 and 7 with partly filled d shells. CAM-B3LYP was within about 1 eV in alkali halides and alkaline-earth fluorides. The DFT code gives the levels and the moments. Our own scripts find the band edges, taking levels between the k-mesh's points from a like hybrid of shorter range."}, "notes": ["The DFT code calculated the crystal as relaxed in r²SCAN, with no atom moved, in LC-ωPBE, which has no exact exchange at short range and 100% at long range, on PBE."], "values": {"band_gap_by_LC-ωPBE_in_eV": 4.04}, "structure": {"cell": {"a": 6.071}, "sites": [["La", "4a", 0, 0, 0], ["P", "4b", 0.5, 0.5, 0.5]], "relaxed_in": "r²SCAN", "starting_structure": "a measured one from the Crystallography Open Database"}, "notes_on_the_results": {"notes": ["Band gap (LC-ωPBE): 4.04 eV, indirect, from Γ to X. The least direct gap is 4.64 eV, at X. r²SCAN's own gap is 0.10 eV, and its least direct gap is 0.35 eV."]}, "run_times": {"this_calculation": ["LC-ωPBE single point (2 atoms, 7×7×7 k-mesh): 20 s on 16 vCPUs (AMD EPYC).", "The DFT code, double-range-separated hybrid single point with band energies (2 atoms, 7×7×7 k-mesh, bands at 1 k-point): 12 s on 16 vCPUs (Intel Xeon).", "Together these used 8.5 vCPU-minutes."]}}